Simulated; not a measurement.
{"formula": "Pt4AuZn5", "space_group": "P4/mmm", "property": "electric field gradients and quadrupole couplings", "method": {"name": "r²SCAN", "program": "dft", "known_error": "These runs use's own PAW data, which differ from the ground state's."}, "notes": ["The gradients are for atoms at rest. Vzz is the tensor's principal value of largest size. A coupling is the size of eQVzz/h, for the isotope's tabulated quadrupole moment Q (Stone, IAEA, INDC(NDS)-0833, 2021). A site's number counts its element's sites in the structure's order.", "Spin–orbit coupling is left out, which can move the gradients at and beside Pt and Au. In our tests it moved some heavy elements' by next to nothing, and Bi's in Bi₂Se₃ by over half."], "structure": {"cell": {"a": 2.859, "c": 17.697}, "sites": [["Pt", "2g", 0, 0, 0.2055], ["Pt", "2g", 0, 0, 0.402], ["Au", "1a", 0, 0, 0], ["Zn", "1d", 0.5, 0.5, 0.5], ["Zn", "2h", 0.5, 0.5, 0.1098], ["Zn", "2h", 0.5, 0.5, 0.3046]], "relaxed_in": "r²SCAN", "starting_structure": "a calculated one from the Alexandria database"}, "values": {"sites": {"Pt1": {"Vzz_1e21_V_per_m2": 17.4, "asymmetry": 0.0}, "Pt2": {"Vzz_1e21_V_per_m2": 18.5, "asymmetry": 0.0}, "Au": {"Vzz_1e21_V_per_m2": 10.9, "asymmetry": 0.0, "Vzz_axis": "along c", "isotope": "197Au", "quadrupole_coupling_size_MHz": 144, "highest_NQR_line_MHz": 72.0}, "Zn1": {"Vzz_1e21_V_per_m2": -2.23, "asymmetry": 0.0, "isotope": "67Zn", "quadrupole_coupling_size_MHz": 6.59, "highest_NQR_line_MHz": 1.98}, "Zn2": {"Vzz_1e21_V_per_m2": -1.22, "asymmetry": 0.0, "isotope": "67Zn", "quadrupole_coupling_size_MHz": 3.59, "highest_NQR_line_MHz": 1.08}, "Zn3": {"Vzz_1e21_V_per_m2": -2.04, "asymmetry": 0.0, "isotope": "67Zn", "quadrupole_coupling_size_MHz": 6.01, "highest_NQR_line_MHz": 1.8}}}, "ground_state": {"method": "r²SCAN", "program": "dft", "energy_above_hull_meV_per_atom": 4, "magnetic_order": "none"}, "notes_on_the_results": {"notes": ["By Löwdin's projections in the DFT code, Au's d orbitals hold 9.77 electrons, and dxy + dx²−y² − (dxz + dyz)/2 − dz² is −0.02, with z along the axis of Vzz. These counts move charge from anions to cations, so they compare only between sites with like neighbours, and to about 0.03 electron. A positive imbalance makes Vzz more positive, but uneven p orbitals, which aren't counted, often outweigh it.", "The gradient at Pt1 and Pt2 is what is left of large parts that cancel.", "The gradient at Au is less sure than the known error says. Those of linear gold(I) were 11 to 38% too small, and those of square-planar gold(III) up to 1.9 mm/s off, most of all where the measured one is near zero.", "At Pt1, Pt2, Zn1, Zn2 and Zn3, a coarser mesh of k-points may change the gradient by up to a quarter, or by 0.04 × 10²¹ V/m² where it is small.", "We haven't compared a gradient at Pt1 and Pt2 with measurement, so the known error doesn't cover it."]}, "run_times": {"this_property": ["r²SCAN single point with electric field gradients (10 atoms, 2,646 k-points): 70 s on 4 vCPUs (Intel Xeon).", "r²SCAN single point with electric field gradients on a coarser k-mesh as a check (10 atoms, 1,296 k-points): 45 s on 4 vCPUs (Intel Xeon).", "r²SCAN single point (10 atoms, 576 k-points): 28 s on 4 vCPUs (AMD EPYC).", "Together these used 9.5 vCPU-minutes."]}}